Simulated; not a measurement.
{"what": "the Si 2p and O 1s XPS lines at a defect", "defect": "a vacancy of O", "place": "7.5 Å into the amorphous SiO₂ from interface 1, monolayer MoS₂ under amorphous SiO₂", "stack": "amorphous SiO₂ on monolayer MoS₂", "series": ["XPS lines: the O vacancy in a stack of amorphous SiO₂ on monolayer MoS₂, by its depth at interface 1, monolayer MoS₂ under amorphous SiO₂"], "model": "The clean cell has 183 atoms and is 12.7 × 11.0 Å in the plane. It repeats 6 Å of monolayer MoS₂ and 16 Å of amorphous SiO₂, with no vacuum. The periodic stack alternates unstrained monolayer MoS₂ with amorphous SiO₂, whose outermost O atoms are 14 Å apart, across van der Waals gaps. The oxide's faces have 2.9 hydroxyl groups per nm². The oxide was melted and quenched alone, between flat walls, on the learned potential NEP89, and then annealed on the learned potential PET-MAD, while a restraint kept the film from polarising along the normal. This one was chosen from 8 that r²SCAN+rVV10 relaxed, by their energies, gaps, built-in fields and odd coordinations. r²SCAN+rVV10 aged it by keeping whichever of 84 local disturbances lowered it, and relaxed its atoms and its period. It is one model of many possible local structures.", "method": "XPS binding energies by ΔSCF in VASP 6.6.1, with plane waves to 420 eV and PAW potentials, in the screened hybrid HSE06, the meta-GGA r²SCAN and the GGA PBEsol, each self-consistent. A binding energy is the total energy with one core electron taken from one atom, less the ground state's, with the atoms held. The valence electrons relax about the hole. The hole is spherical and has no spin, and the other core electrons are frozen, so there are no multiplets, spin–orbit splittings, satellites or widths. The structures were relaxed beforehand in our DFT code's HSE06 with D3(BJ). The runs have the one k-point (¼, ¼, ¼). The electron leaves the cell, and the hole's periodic images are removed by this study's own solution of Komsa and Pasquarello's model, with the layers' calculated optical permittivities. That leaves a lone hole at its nearest interface, with the thick layer on each side going on for ever, and with any layer of under 8.5 Å between them as it is. No layer has free carriers. That model has 1.6 Å of vacuum on each side of the monolayer, which best fitted the calculated potential about holes in such stacks. The defect has the lowest form that a search found near its site, from starts that were built by rule or proposed by learned potentials. It's named as it was built, and its bonds show what it became. Only a few of the added and near atoms have a hole. Most near ones were picked for a bond to an added atom or for the largest change of their potential in our DFT code, so they aren't typical. Each charge has the spin that a search for lower electronic states found in our DFT code, and keeps it with the hole. Of the charges that stayed at the defect, those given are up to three that HSE06 has lowest as the Fermi level crosses the gap of monolayer MoS₂, with the one at its top, and the neutral one of a bare O vacancy. None under −4 was tried, and those over +4 only for some impurities and added protons. The defect's own images are removed by that model too, with static permittivities, and its cell is lined up with the clean stack at the far atoms. The PAW files are H, Mo_sv, O, S_GW and Si_GW. VASP's warning from BRMIX comes once, as a charged cell's run starts from neutral atoms' densities, and is harmless there. Where mixing didn't settle, a run went on by direct minimisation, and any error from FEXCP is that first try's.", "known_errors": "Against measurements, this study's HSE06 values (r²SCAN's at metals) were off on average by 0.32 eV (28.4%) in 55 shifts of atoms at interfaces or defects (with the right sign in 50 of the 51 of 0.3 eV or more), 0.33 eV (12.1%) in 16 shifts between layers (with the right sign in 16 of the 16 of 0.3 eV or more) and 0.42 eV (42% of a typical shift of 1 eV) in 38 lines counted from another element's or from a metal's Fermi level. Our marks are 25% with nine right signs in ten for each of the first two groups, and 0.5 eV for the third. By those, the first misses. Without GeO₂'s values, whose miss led us to change Ge's PAW file, the first group was 0.29 eV (26.6%) off, and the first misses. 49 more measured values have no calculated one. A measured peak's assignment to a bonding is itself often inferred, and some were measured on another shell, as Ga's and Ge's 3d. Of the shifts in the first two groups, Si's 36 were 0.20 eV (10.8%) off; O's 12 were 0.50 eV (32.1%) off. As a test of the frozen core, HSE06's shifts between gas molecules were set against all-electron ΔSCF in PySCF: Si 2p was, on average over 5 shifts, 0.26 eV (12%) too large; O 1s was, on average over 15 shifts, 0.02 eV (1%) off. In r²SCAN, a cell of twice the area moved six shifts in three clean stacks by up to 0.04 eV (4% of a shift of 1 eV), and a 4 × 4 mesh of k-points by up to 0.01. A shift between two layers includes this model's interface dipole. Its error can only be judged from the band offsets, which have the functional's own error too. In our DFT code's HSE06 its barrier for holes from MoS₂ into amorphous SiO₂, as a mean over its interfaces, is 1.17 eV (30%) under one laboratory's measurement. Over this study's defects the size checks average 0.02, 0.03 and 0.07 eV at charges 0, ±1 and ±2 (about 9, 3 and 6% of the initial-state changes), though far-reaching forms have none. At ±3 and ±4, where few have one, the correction for the defect's images averages 0.4 eV (25%). No higher charge has one, so those are the least sure. ", "conventions": "A shift is positive where the binding energy is higher, and counts from a layer's mean line in the clean stack: Si 2p and O 1s from that of the amorphous SiO₂. A mean line is that of the layer's regular inner atoms, with their mean initial state and the mean screening of up to three of them. A shift's initial-state part is that of the core's Kohn–Sham level in the ground state, and its final-state part is the rest, which comes from how the hole is screened. Each binding energy is calculated as a difference from the same line in a gas, and put on an absolute scale by the measured Si 2p at 107.3 eV in SiH₄ (as given in Ozaki, arXiv:1607.05544, 2016) and O 1s at 539.9 eV in H₂O (as given in Huang, J. Chem. Theory Comput., 20, 7990, 2024). A shift uses no measured value. The valence edge of monolayer MoS₂ is the lone sheet's, at the layer's middle in the clean stack, in each functional's own bands, and a crystal's includes spin–orbit coupling. Its distance from this cell's last filled level is our DFT code's, with r²SCAN's for PBEsol. A measurement from the Fermi level is higher by that level's height over the edge. An IAO charge is an atom's charge in our DFT code's intrinsic atomic orbitals, in HSE06, without the hole. Atoms keep their numbers in the clean stack. A depth counts from the plane that divides two layers, which an interface's own atoms can lie on either side of. Interface 1 is monolayer MoS₂ under amorphous SiO₂. Interface 2 is monolayer MoS₂ over amorphous SiO₂. Added atoms follow the last. A change is an atom's binding energy with the defect, less its own in the clean stack. Places in Å count from the defect's centre, with z across the layers. A size check is what a cell of twice the area, relaxed again, would add to a line's initial-state part, going by the potential at that atom in our DFT code's HSE06. The values don't include it.", "mean_lines_of_the_clean_stack": [{"line": "Si 2p", "layer": "amorphous SiO₂", "inner_atoms": 35, "of_which_a_hole_counts_in_the_mean": 3, "shift_eV": "the zero", "Si 2p binding energy from the valence edge of monolayer MoS₂, eV": {"HSE06": 102.32, "r²SCAN": 102.6, "PBEsol": 102.5}, "standard_deviation_of_their_initial_state_shifts_in_PBEsol_eV": 0.13, "slope_of_the_layer's_initial_state_shifts_along_z_in_PBEsol_eV_per_nm": 0.07, "part of the line that is screening by the other layers, in the continuum model, eV": -0.06}, {"line": "O 1s", "layer": "amorphous SiO₂", "inner_atoms": 69, "of_which_a_hole_counts_in_the_mean": 3, "shift_eV": "the zero", "O 1s binding energy from the valence edge of monolayer MoS₂, eV": {"HSE06": 531.35, "r²SCAN": 531.7, "PBEsol": 531.82}, "standard_deviation_of_their_initial_state_shifts_in_PBEsol_eV": 0.13, "slope_of_the_layer's_initial_state_shifts_along_z_in_PBEsol_eV_per_nm": 0.07, "part of the line that is screening by the other layers, in the continuum model, eV": -0.06}], "the_same_atoms_in_the_clean_stack": [{"atom": "Si55", "place": "7.0 Å into the amorphous SiO₂ from interface 2", "bonds_angstrom": {"O109": 1.591, "O160": 1.609, "O97": 1.624, "O168": 1.625}, "iao_charge": 1.84, "Si 2p shift, eV": {"HSE06": -0.01, "r²SCAN": 0.0, "PBEsol": -0.01}, "parts_of_PBEsol's_shift_eV": {"initial_state": -0.02, "final_state": 0.01}}, {"atom": "Si73", "place": "6.9 Å into the amorphous SiO₂ from interface 1", "bonds_angstrom": {"O142": 1.608, "O90": 1.614, "O97": 1.621, "O146": 1.627}, "iao_charge": 1.82, "Si 2p shift, eV": {"HSE06": -0.01, "r²SCAN": -0.01, "PBEsol": -0.02}, "parts_of_PBEsol's_shift_eV": {"initial_state": 0.04, "final_state": -0.06}}, {"atom": "O168", "place": "5.9 Å into the amorphous SiO₂ from interface 2", "bonds_angstrom": {"Si54": 1.618, "Si55": 1.625}, "bond_angles_degrees": [128], "iao_charge": -0.93, "O 1s shift, eV": {"HSE06": 0.11, "r²SCAN": 0.1, "PBEsol": 0.09}, "parts_of_PBEsol's_shift_eV": {"initial_state": 0.03, "final_state": 0.06}}], "with_the_defect": [{"charge": "0", "net_spin_moment_mu_B": 0, "Fermi levels at which our DFT code's HSE06 has it lowest of the charges that stayed at the defect, in eV over the valence edge of monolayer MoS₂ where that layer comes nearest, in a gap of 2.12 eV": [0.0, 2.12], "place": "7.6 Å into the amorphous SiO₂ from interface 1", "new_bonds_angstrom": {"Si55–Si73": 2.43}, "atoms_with_a_hole": [{"atom": "Si55", "which": "1.4 Å from the defect's centre", "place": "7.1 Å into the amorphous SiO₂ from interface 2", "bonds_angstrom": {"O109": 1.612, "O160": 1.621, "O168": 1.65, "Si73": 2.433}, "iao_charge": 1.39, "Si 2p shift, eV": {"HSE06": -0.7, "r²SCAN": -0.75, "PBEsol": -0.66}, "parts_of_PBEsol's_shift_eV": {"initial_state": -0.17, "final_state": -0.49}, "change_eV": {"HSE06": -0.69, "r²SCAN": -0.74, "PBEsol": -0.65}, "parts_of_PBEsol's_change_eV": {"initial_state": -0.15, "final_state": -0.5}, "size_check_eV": 0.0}, {"atom": "Si73", "which": "1.4 Å from the defect's centre", "place": "7.1 Å into the amorphous SiO₂ from interface 1", "bonds_angstrom": {"O142": 1.628, "O90": 1.629, "O146": 1.648, "Si55": 2.433}, "iao_charge": 1.37, "Si 2p shift, eV": {"HSE06": -0.66, "r²SCAN": -0.71, "PBEsol": -0.62}, "parts_of_PBEsol's_shift_eV": {"initial_state": -0.11, "final_state": -0.51}, "change_eV": {"HSE06": -0.64, "r²SCAN": -0.7, "PBEsol": -0.6}, "parts_of_PBEsol's_change_eV": {"initial_state": -0.15, "final_state": -0.45}, "size_check_eV": 0.0}, {"atom": "O168", "which": "2.7 Å from the defect's centre", "place": "6.0 Å into the amorphous SiO₂ from interface 2", "bonds_angstrom": {"Si54": 1.622, "Si55": 1.65}, "bond_angles_degrees": [119], "iao_charge": -0.92, "O 1s shift, eV": {"HSE06": -0.26, "r²SCAN": -0.27, "PBEsol": -0.25}, "parts_of_PBEsol's_shift_eV": {"initial_state": -0.04, "final_state": -0.21}, "change_eV": {"HSE06": -0.37, "r²SCAN": -0.37, "PBEsol": -0.34}, "parts_of_PBEsol's_change_eV": {"initial_state": -0.07, "final_state": -0.27}, "size_check_eV": 0.01}], "near_atoms_angstrom": {"Si55": [-0.34, 0.13, 1.32], "Si73": [1.25, 0.51, -0.48], "O109": [-1.67, 1.03, 1.22], "O160": [-0.8, -1.33, 1.87], "O142": [0.95, 1.46, -1.76], "O90": [2.18, -0.65, -1.16], "O146": [2.23, 1.24, 0.62], "O161": [0.05, -2.6, -0.5], "O168": [0.62, 0.75, 2.52], "Si74": [-1.08, -2.33, -1.64], "O134": [-0.5, -1.33, -2.75], "O112": [-2.42, -1.67, -1.03], "Si54": [2.2, 1.0, 2.23], "O151": [-1.55, 3.18, -1.18], "Si80": [0.78, 1.63, -3.38], "Si89": [-2.69, 1.94, 2.07], "Si88": [-1.78, -1.98, 2.97]}, "PBEsol's initial-state changes of the near atoms' lines, with no hole, eV": {"Si55 2p": -0.15, "Si73 2p": -0.15, "O109 1s": 0.09, "O160 1s": -0.06, "O142 1s": 0.04, "O90 1s": -0.03, "O146 1s": -0.03, "O161 1s": 0.15, "O168 1s": -0.07, "Si74 2p": 0.06, "O134 1s": 0.08, "O112 1s": 0.13, "Si54 2p": 0.0, "O151 1s": -0.07, "Si80 2p": 0.02, "Si89 2p": -0.04, "Si88 2p": -0.03}}], "agreement_of_the_functionals_on_the_changes": {"margin": 0.1, "all methods": {"on_each_atom's_sign": {"agree": 3, "disagree": 0}, "on_each_pair's_order": {"agree": 2, "disagree": 0, "too_close_to_tell": 1}}, "r²SCAN against HSE06": {"on_each_atom's_sign": {"agree": 3, "disagree": 0}, "on_each_pair's_order": {"agree": 2, "disagree": 0, "too_close_to_tell": 1}, "mean_difference": -0.0367, "mean_absolute_difference_as_percent_of_the_mean_size": 6.5, "mean_absolute_difference_in_changes_between_atoms_as_percent_of_their_mean_size": 18.7}, "PBEsol against HSE06": {"on_each_atom's_sign": {"agree": 3, "disagree": 0}, "on_each_pair's_order": {"agree": 2, "disagree": 0, "too_close_to_tell": 1}, "mean_difference": 0.0367, "mean_absolute_difference_as_percent_of_the_mean_size": 6.5, "mean_absolute_difference_in_changes_between_atoms_as_percent_of_their_mean_size": 3.1}}, "median minutes for one hole on 32 CPUs, with each functional starting from the last one's orbitals": {"PBEsol": 2.0, "r²SCAN": 3.2, "HSE06": 11.2}, "run_times": ["single points of the ground state in VASP, in PBEsol, then r²SCAN, then HSE06, 2 runs (182 to 183 atoms): 1,225 to 2,381 s each on 32 vCPUs (AMD EPYC).", "single points with a core hole in VASP, in PBEsol, then r²SCAN, then HSE06, 12 runs (182 to 183 atoms): 781 to 1,672 s each on 32 vCPUs (AMD EPYC, Intel Xeon)."]}